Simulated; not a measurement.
{"material": "amorphous Sn₅₅Si₂₈In₁₇ oxide", "nominal_atomic_percent": {"In": 5.83, "O": 65.69, "Si": 9.61, "Sn": 18.87}, "how_its_cells_were_made": "The learned potential PET-MAD-S 1.6 cooled 6 melts of about 101 atoms (starting temperature 3200 to 3900 K) at 71 to 87 K/ps, with its pressure corrected to DFT's, to 45% of their starting temperature, and then to 300 K in a few ps. VASP, in r²SCAN+rVV10 without spin, then relaxed each glass's atoms and volume at 0 K. Springs kept the hot anions from pairing. So fast a quench leaves more disorder than a real glass has, and the composition may really crystallise or unmix.", "cell": "Number 5 of 6. One cell's values scatter about the glass's.", "atoms_in_the_cell": {"In": 6, "O": 65, "Si": 9, "Sn": 19}, "structure": {"method": "A learned potential's quench, last relaxed in r²SCAN+rVV10 by our DFT code.", "cubic_cell_side_angstrom": 11.029, "positions_angstrom": {"In": [[1.55, 7.42, 2.52], [3.69, 9.1, 7.41], [9.0, 9.12, 2.72], [5.29, 9.41, 10.35], [8.24, 7.12, 6.29], [10.63, 1.07, 0.86]], "O": [[1.3, 1.01, 2.03], [10.94, 5.0, 9.36], [1.96, 10.57, 4.29], [5.64, 1.69, 4.54], [8.3, 9.35, 6.52], [5.31, 1.82, 9.78], [9.04, 5.45, 10.94], [4.37, 1.64, 1.7], [10.64, 0.58, 3.88], [6.45, 5.42, 0.61], [9.35, 1.53, 10.21], [4.89, 7.79, 1.01], [0.17, 2.57, 5.67], [4.77, 10.53, 8.59], [1.83, 2.8, 0.07], [10.22, 9.97, 8.65], [6.32, 8.21, 5.85], [5.51, 7.15, 3.47], [4.64, 1.63, 7.1], [5.42, 4.68, 8.88], [5.36, 4.43, 3.25], [0.02, 9.11, 3.12], [3.56, 5.54, 4.99], [0.53, 5.41, 0.96], [7.21, 9.76, 3.91], [6.69, 5.54, 6.03], [9.24, 8.03, 10.63], [2.8, 5.79, 9.86], [9.8, 3.33, 7.81], [9.04, 10.86, 1.42], [9.23, 1.04, 6.76], [7.58, 3.5, 9.42], [7.33, 10.64, 9.5], [10.06, 3.21, 0.97], [2.71, 8.06, 4.1], [6.22, 10.33, 0.92], [4.4, 7.04, 7.23], [0.53, 6.43, 4.11], [6.59, 0.04, 6.29], [9.0, 7.42, 4.24], [1.28, 5.1, 6.8], [1.02, 0.17, 10.43], [10.93, 9.78, 5.75], [7.07, 2.38, 0.88], [0.52, 1.47, 8.03], [2.91, 1.34, 9.09], [4.17, 9.78, 5.58], [1.87, 10.13, 8.3], [1.95, 8.1, 6.68], [0.8, 7.84, 9.2], [6.96, 2.66, 6.67], [9.57, 5.19, 5.45], [10.25, 7.23, 7.0], [8.45, 5.7, 7.96], [3.32, 10.28, 0.17], [4.34, 4.15, 0.65], [2.9, 5.88, 1.92], [0.63, 3.7, 2.96], [0.98, 8.04, 0.67], [7.55, 8.01, 1.75], [6.24, 7.53, 9.64], [2.84, 2.46, 4.33], [9.62, 5.35, 2.72], [3.63, 8.31, 9.45], [4.21, 9.95, 2.99]], "Si": [[10.45, 2.06, 6.97], [0.35, 10.22, 4.29], [7.0, 9.67, 5.54], [10.66, 4.38, 1.93], [9.92, 6.07, 4.15], [3.29, 9.61, 4.26], [5.93, 1.56, 6.1], [1.48, 0.59, 8.89], [4.47, 1.11, 8.62]], "Sn": [[4.49, 2.7, 3.34], [1.96, 6.45, 5.6], [1.94, 9.1, 10.31], [10.45, 5.22, 7.34], [4.94, 5.87, 1.93], [5.81, 8.95, 2.42], [2.42, 4.64, 0.35], [5.98, 3.53, 10.7], [0.25, 8.84, 7.45], [10.72, 6.71, 10.49], [9.47, 3.61, 10.03], [7.64, 6.93, 0.01], [2.79, 1.13, 0.7], [7.03, 4.34, 7.63], [8.58, 10.73, 8.0], [4.51, 6.45, 9.14], [5.17, 6.57, 5.36], [1.01, 2.02, 3.93], [7.62, 0.62, 0.2]]}}, "density": {"method": "The volume that VASP's r²SCAN+rVV10 gave after the learned potential's quench.", "known_error": "It was 4% from the measured density (root mean square) in 45 oxide glasses and dense films.", "g_per_cm3": 5.24}, "thermal_conductivity": {"method": "Calculated by the harmonic theory of Allen and Feldman, in r²SCAN+rVV10 without spin, by our plane-wave PAW DFT code. That relaxed the cell's atoms again at its volume, to 0.003 eV/Å, and found its force constants by perturbation theory, at 500 eV and Γ. They were interpolated to 4×4×4 wavevectors, with the long-ranged forces of the Born charges. A mode's diffusivity sums its couplings to the others by the heat flux, and we gave that sum's delta function a Gaussian's standard deviation of 1.2 meV, which is four spacings of the lower half of the modes. The modes have Bose–Einstein statistics, and the structure is frozen at every temperature. Anharmonicity, the long free paths of sound waves, any electrons' heat and a film's interfaces are left out.", "known_error": "It usually reads low, and it failed its check on films. For about 55 bulk oxide glasses at room temperature, it gave a median 0.8 of the measured value, and 0.65 to 1.1 for eight in ten. About a quarter of those were measured as diffusivities, which we multiplied by our own heat capacities. For 19 oxide and nitride films the median was 0.8 too, but that range was 0.5 to 1.6, and it predicted the changes between one laboratory's films no better than assuming none. In–Zn and In–Ga–Zn oxides read 0.45 to 0.75, and no oxide of Hf or Zr could be checked. Other temperatures are nearly unchecked, and the cold values can be much lower still, as Si₃N₄'s was at 100 K.", "at_300_k_w_per_m_k": 0.618, "along_x_y_and_z_at_300_k_w_per_m_k": [0.65, 0.606, 0.598], "by_temperature_w_per_m_k": {"100 K": 0.358, "150 K": 0.465, "200 K": 0.535, "250 K": 0.583, "300 K": 0.618, "400 K": 0.661, "500 K": 0.686, "600 K": 0.701}}, "dielectric_response": {"method": "Perturbation theory in r²SCAN+rVV10 by our DFT code, on a shifted 2×2×2 mesh, with the ions' part from the harmonic modes at Γ. One soft mode can dominate that part in a cell.", "known_error": "These weren't themselves checked against measurements. In 356 oxide cells both constants were a median 2% above those of a method in VASP, whose static constant erred by about 25% against measured oxides. That one was 1.6 to 1.8 times too high for five of nine films with much La or Zr, and only 0.4 to 0.6 of the four highest measured constants, those of Nb₂O₅, SrTa₂O₆, LaLuO₃ and a bismuth borate.", "electronic_dielectric_constant": 3.52, "static_dielectric_constant": 10.0, "mean_born_charges_e": {"In": 3.28, "O": -1.91, "Si": 3.39, "Sn": 3.88}}, "run_times": ["r²SCAN+rVV10 relaxation, perturbation theory with a field and Allen–Feldman sums in our DFT code (99 atoms): 530 s on 16 vCPUs (AMD EPYC)."]}